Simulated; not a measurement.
{"formula": "La5PtSe4", "space_group": "I4/mmm", "property": "relaxed structure and formation energy", "method": {"name": "r²SCAN+rVV10", "program": "dft", "known_error": "On compounds with a large volume per atom in our tests, it missed measured formation enthalpies by 0.06 eV per atom and volumes by 1.7% on average. Its competing phases and elements may have used one too. Put on one zero, their energies agreed within 0.13 meV per atom in nine of ten, but about one magnetic run in fifty ended in another state."}, "notes": ["A learned potential took the relaxation's first steps, and DFT finished it. No distortion of lower symmetry was looked for, except any that an order of spins or orbitals brings, so the crystal may be unstable against one.", "The values with spin–orbit coupling rest on a further run, with no atom moved. All the others leave it out.", "The hull is built from a list of measured and predicted phases of these elements, in the same method. Most of those were relaxed by a learned potential and then loosely by DFT, which in a few left the potential's cell as it was.", "In our tests the cohesive energies of 22 transition metals missed by 0.4 eV per atom on average, and a compound carries its elements' errors in proportion.", "The states at the Fermi level are averaged over about 0.1 eV.", "A label such as La1 counts that element's sites, in the structure's order.", "The formation energy is relative to double hcp La, fcc Pt and trigonal Se.", "Our list of phases has no other structure of this formula, so none was compared."], "values": {"formation_energy_eV_per_atom": -2.04, "energy_above_hull_meV_per_atom": 26, "cohesive_energy_eV_per_atom": 5.85, "band_gap_eV": 0.0, "states_at_fermi_level_per_eV_per_atom": 0.58, "unenhanced_sommerfeld_coefficient_mJ_per_K2_per_mol_of_atoms": 1.37, "density_g_per_cm3": 7.14, "volume_Å3_per_atom": 28.02, "magnetic_order": "none", "formation_energy_with_spin_orbit_eV_per_atom": -2.032, "band_gap_with_spin_orbit_eV": 0.0, "states_at_fermi_level_with_spin_orbit_per_eV_per_atom": 0.54, "dimensions_of_bonding": 3, "is_polar": false, "nearest_neighbours_Å": {"La–Pt": 2.96, "La–Se": 3.04}, "neighbours": {"La1": "4 Pt at 3.04 Å and 2 Se at 3.07 Å", "La2": "6 Se (4 at 3.04 and 2 at 3.05 Å) [LaSe₆ octahedron]", "La3": "1 Pt at 2.96 Å and 5 Se at 3.04 Å", "Pt": "6 La (2 at 2.96 and 4 at 3.04 Å) [octahedron]", "Se1": "6 La (4 at 3.04, 1 at 3.05 and 1 at 3.07 Å)", "Se2": "6 La (5 at 3.04 and 1 at 3.05 Å)"}, "lowest_mixture_of_other_formulas": [{"formula": "LaSe", "space_group": "Fm-3m", "share_of_atoms": 0.8, "formation_energy_eV_per_atom": -2.274, "structure_is_from": "the Materials Project"}, {"formula": "LaPt", "space_group": "Cmcm", "share_of_atoms": 0.2, "formation_energy_eV_per_atom": -1.237, "structure_is_from": "the Materials Project"}], "energy_above_that_mixture_meV_per_atom": 26}, "structure": {"cell": {"a": 4.299, "c": 30.331}, "sites": [["La", "2a", 0, 0, 0], ["La", "4e", 0, 0, 0.2018], ["La", "4e", 0, 0, 0.4025], ["Pt", "2b", 0, 0, 0.5], ["Se", "4e", 0, 0, 0.1012], ["Se", "4e", 0, 0, 0.3023]], "relaxed_in": "r²SCAN+rVV10", "before_relaxation": {"source": "a calculated one from the Alexandria database", "space_group": "I4/mmm", "cell": {"a": 4.311, "c": 30.501}, "sites": [["La", "2a", 0, 0, 0], ["La", "4e", 0, 0, 0.2017], ["La", "4e", 0, 0, 0.4015], ["Pt", "2b", 0, 0, 0.5], ["Se", "4e", 0, 0, 0.1013], ["Se", "4e", 0, 0, 0.3019]]}}, "notes_on_the_results": {"notes": ["Through its 2 Se, La1 shares corners with 10 La (La–Se–La 88 to 180°). Through its 6 Se, La2 shares edges with 12 La, and corners with 6 La (La–Se–La 175 to 180°). Through its 5 Se, La3 shares edges with 8 La, and corners with 9 La (La–Se–La 88 to 180°). That count leaves out Pt.", "The relaxed crystal is itself among the listed phases, one from Alexandria.", "No lower state came from starting with parallel or opposed spins. The first, coarse run had moments, which died in the relaxation."]}, "run_times": {"relaxation_and_ground_state": ["The learned potential PET-MAD, first guess at the structure, which DFT may not use (10 atoms): 11 s on 4 vCPUs (Intel Xeon).", "r²SCAN+rVV10 single point, 11 runs (10 atoms): from 13 s (128 k-points, light settings) to 32 s (128 k-points, spin-polarised, light settings) on 4 vCPUs (AMD EPYC), summing to 4.1 min.", "r²SCAN+rVV10 single point (20 atoms, 64 k-points, spin-polarised, light settings): 20 s on 16 vCPUs (AMD EPYC).", "r²SCAN+rVV10 relaxation, 3 runs (10 atoms): from 18 s (324 k-points, 5 steps) to 27 s (144 k-points, spin-polarised, 6 steps) on 16 vCPUs (AMD EPYC), summing to 66 s.", "r²SCAN+rVV10 single point with band energies (10 atoms, 243 k-points, bands at 91 k-points): 15 s on 16 vCPUs (AMD EPYC).", "r²SCAN+rVV10 single point with density of states (10 atoms, 81 k-points, 648-point k-mesh for the density of states): 11 s on 16 vCPUs (AMD EPYC).", "r²SCAN+rVV10+SOC single point with density of states (10 atoms, 81 k-points, 648-point k-mesh for the density of states): 34 s on 16 vCPUs (Intel Xeon).", "Together these used 56 vCPU-minutes."]}}